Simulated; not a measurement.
{"formula": "Li7PuO6", "space_group": "R3", "property": "Bader charges", "method": {"name": "r²SCAN+U (U = 1 eV on Pu), with Bader's analysis of the density", "program": "our DFT code", "known_error": "In our tests on over 100 crystals, our DFT code's and VASP's mean charges of an element differed by 0.01 e in the median, and by about 0.3 e at most, in perchlorates, where our DFT code's match a calculation with all the electrons."}, "notes": ["A Bader charge is not an oxidation state: in a salt it's usually smaller, and in an alloy it also counts how the atoms share the space.", "Our own script averages the atoms' charges, and gives any maximum of the density on a bond between two like atoms of a non-metal or metalloid to those atoms.", "The values leave out spin–orbit coupling.", "The remaining notes are on the crystal's structure and ground state.", "r²SCAN+U can choose the wrong magnetic order, or give one to a crystal that really has none."], "caution": "The crystal's structure or ground state is in some doubt; see the notes after the results.", "structure": {"cell": {"a": 5.619, "c": 15.397}, "sites": [["Li", "3a", 0, 0, 0], ["Li", "9b", 0.0037, 0.6169, 0.4717], ["Li", "9b", 0.0129, 0.2869, 0.5665], ["Pu", "3a", 0, 0, 0.3538], ["O", "9b", 0.0425, 0.3647, 0.1063], ["O", "9b", 0.0451, 0.7033, 0.9348]], "relaxed_in": "r²SCAN+U (U = 1 eV on Pu)", "starting_structure": "a calculated one from the Open Quantum Materials Database"}, "values": {"mean_charges_e": {"Li": 0.88, "Pu": 2.51, "O": -1.45}, "mean_basin_volumes_Å3": {"Li": 3.0, "Pu": 14.8, "O": 17.4}}, "ground_state": {"method": "r²SCAN+U", "program": "our DFT code", "energy_above_hull_meV_per_atom": 27, "magnetic_order": "ferromagnetic", "kind_of_order_is_decided_in_this_method": false}, "notes_on_the_results": {"notes": ["The remaining notes are on the crystal's structure and ground state.", "The ground state's moments on plutonium are the spins alone, without the orbital moments that spin–orbit coupling brings. The real moments on plutonium, and their order, may be quite different, or they may vanish.", "The magnetic order is undecided, since the lowest states are too close to rank with confidence."]}, "run_times": {"this_property": ["Our DFT code, r²SCAN+U single point with Bader charges (14 atoms, 400 k-points, spin-polarised): 16 s on 16 vCPUs (AMD EPYC)."]}}